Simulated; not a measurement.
{"series": "A vacancy of O (4-fold in the interior), in a stack of monoclinic HfO₂(010) between Mo(110) electrodes, by its depth", "what_changes": "its depth", "about": "These values are gathered from the members' own records, and the series may have further members that aren't given here. A pair of members is compared in the methods that have both. The methods disagree on it if two put it in opposite orders, each by more than any stated margin, and it's otherwise too close to tell if one is within that margin. Signs are counted likewise. A percentage is null where the mean size is within the margin. Agreement between methods doesn't show that they're right.", "quantities": [{"quantity": "the formation energy at the electrode's Fermi level, with atoms from their elements, in eV", "methods_and_checks": ["Plane-wave PAW DFT, with waves that fade out about a cutoff of 510 eV and end at 561, a shifted 2×2×1 k-mesh and 0.2 eV of Gaussian smearing, extrapolated to none. The meta-GGA r²SCAN relaxed all the atoms, and so did the screened hybrid HSE06 for a defect that was put over 3.5 Å into the oxide. The other values, with the meta-GGA LAK's and the GGA PBEsol's, are single points on r²SCAN's structures. Each functional's last run had a search for lower electronic states, and a free spin unless a note says otherwise. A hybrid gives the oxide the widest gap of these, and is the least suited to the metal. Against 10 measured barriers for electrons, in stacks with stoichiometric interfaces, HSE06 was 1.34 eV off on average (42% of their size), mostly too low. That failed our check, as it did no better between like cases than predicting no change. Against 8 measured barriers for electrons, in stacks with oxidised interfaces, HSE06 was 0.80 eV off on average (25% of their size), mostly too low. That failed our check, as it did no better between like cases than predicting no change. A defect's shift of the barrier had the measured sign in 9 of 9 cases in HSE06, as a median over sites, though 7 of those medians were under 0.1 eV. No formation energy or size of a shift was checked. The cell is neutral, so any charge on the defect comes from the electrodes, whose Fermi level sets it. Every value is for this cell's 9.4 × 10¹³ defects per cm², with no correction to a lone defect. Inside the oxide that density favours smaller charges, lowers a positive defect's levels and raises a negative one's. No value has vibrations or temperature."], "members": [{"member": "1.6 Å from the electrode's outer plane at interface 1, where O79 had two Hf and two Mo", "HSE06": 4.55, "LAK": 4.64, "r²SCAN": 4.78, "PBEsol": 4.61}, {"member": "4.0 Å from the electrode's outer plane at interface 1, in the monoclinic HfO₂, where O103 had four Hf", "HSE06": 6.33, "LAK": 6.62, "r²SCAN": 6.63}, {"member": "6.7 Å from the electrode's outer plane at interface 1, in the monoclinic HfO₂, where O126 had four Hf", "note": "Its charge state is 0 in HSE06, LAK and r²SCAN.", "HSE06": 6.47, "LAK": 6.69, "r²SCAN": 6.76}, {"member": "9.2 Å from the electrode's outer plane at interface 1, in the monoclinic HfO₂, where O149 had four Hf", "note": "Its charge state is 0 in HSE06, LAK and r²SCAN.", "HSE06": 6.47, "LAK": 6.68, "r²SCAN": 6.76}, {"member": "9.1 Å from the electrode's outer plane at interface 2, in the monoclinic HfO₂, where O174 had four Hf", "note": "Its charge state is 0 in HSE06, LAK and r²SCAN.", "HSE06": 6.47, "LAK": 6.69, "r²SCAN": 6.76}, {"member": "6.6 Å from the electrode's outer plane at interface 2, in the monoclinic HfO₂, where O199 had four Hf", "note": "Its charge state is 0 in HSE06, LAK and r²SCAN. It's only metastable here: a relaxation in which the vacancy hopped or its surroundings rebonded gave a lower formation energy, of about 4.93 eV in r²SCAN.", "HSE06": 6.43, "LAK": 6.65, "r²SCAN": 6.72}, {"member": "4.1 Å from the electrode's outer plane at interface 2, in the monoclinic HfO₂, where O217 had four Hf", "note": "It's only metastable here: a relaxation in which the vacancy hopped or its surroundings rebonded gave a lower formation energy, of about 4.93 eV in r²SCAN.", "HSE06": 6.22, "LAK": 6.44, "r²SCAN": 6.48}, {"member": "2.2 Å from the electrode's outer plane at interface 2, where O240 had two Hf and one Mo", "HSE06": 4.25, "LAK": 4.38, "r²SCAN": 4.59, "PBEsol": 4.49}], "agreement": {"margin": 0.05, "all methods": {"on_each_member's_sign": {"agree": 8, "disagree": 0}, "on_each_pair's_order": {"agree": 21, "disagree": 0, "too_close_to_tell": 7}}, "LAK against HSE06": {"on_each_member's_sign": {"agree": 8, "disagree": 0}, "on_each_pair's_order": {"agree": 21, "disagree": 0, "too_close_to_tell": 7}, "mean_difference": 0.2, "mean_absolute_difference_as_percent_of_the_mean_size": 3.4, "mean_absolute_difference_in_changes_between_members_as_percent_of_their_mean_size": 7.2}, "r²SCAN against HSE06": {"on_each_member's_sign": {"agree": 8, "disagree": 0}, "on_each_pair's_order": {"agree": 22, "disagree": 0, "too_close_to_tell": 6}, "mean_difference": 0.286, "mean_absolute_difference_as_percent_of_the_mean_size": 4.9, "mean_absolute_difference_in_changes_between_members_as_percent_of_their_mean_size": 3.7}, "PBEsol against HSE06": {"on_each_member's_sign": {"agree": 2, "disagree": 0}, "on_each_pair's_order": {"agree": 1, "disagree": 0}, "mean_difference": 0.15, "mean_absolute_difference_as_percent_of_the_mean_size": 3.4, "mean_absolute_difference_in_changes_between_members_as_percent_of_their_mean_size": 60.0}}}, {"quantity": "the shift of the electron barrier at the nearer interface, in eV", "methods_and_checks": ["Plane-wave PAW DFT, with waves that fade out about a cutoff of 510 eV and end at 561, a shifted 2×2×1 k-mesh and 0.2 eV of Gaussian smearing, extrapolated to none. The meta-GGA r²SCAN relaxed all the atoms, and so did the screened hybrid HSE06 for a defect that was put over 3.5 Å into the oxide. The other values, with the meta-GGA LAK's and the GGA PBEsol's, are single points on r²SCAN's structures. Each functional's last run had a search for lower electronic states, and a free spin unless a note says otherwise. A hybrid gives the oxide the widest gap of these, and is the least suited to the metal. Against 10 measured barriers for electrons, in stacks with stoichiometric interfaces, HSE06 was 1.34 eV off on average (42% of their size), mostly too low. That failed our check, as it did no better between like cases than predicting no change. Against 8 measured barriers for electrons, in stacks with oxidised interfaces, HSE06 was 0.80 eV off on average (25% of their size), mostly too low. That failed our check, as it did no better between like cases than predicting no change. A defect's shift of the barrier had the measured sign in 9 of 9 cases in HSE06, as a median over sites, though 7 of those medians were under 0.1 eV. No formation energy or size of a shift was checked. The cell is neutral, so any charge on the defect comes from the electrodes, whose Fermi level sets it. Every value is for this cell's 9.4 × 10¹³ defects per cm², with no correction to a lone defect. Inside the oxide that density favours smaller charges, lowers a positive defect's levels and raises a negative one's. No value has vibrations or temperature."], "members": [{"member": "1.6 Å from the electrode's outer plane at interface 1, where O79 had two Hf and two Mo", "HSE06": 0.04, "LAK": 0.04, "r²SCAN": 0.04, "PBEsol": 0.03}, {"member": "4.0 Å from the electrode's outer plane at interface 1, in the monoclinic HfO₂, where O103 had four Hf", "HSE06": 0.01, "LAK": 0.0, "r²SCAN": 0.0}, {"member": "4.1 Å from the electrode's outer plane at interface 2, in the monoclinic HfO₂, where O217 had four Hf", "note": "It's only metastable here: a relaxation in which the vacancy hopped or its surroundings rebonded gave a lower formation energy, of about 4.93 eV in r²SCAN.", "HSE06": 0.01, "LAK": 0.04, "r²SCAN": 0.03}, {"member": "2.2 Å from the electrode's outer plane at interface 2, where O240 had two Hf and one Mo", "HSE06": -0.03, "LAK": -0.02, "r²SCAN": -0.03, "PBEsol": -0.03}], "agreement": {"margin": 0.02, "all methods": {"on_each_member's_sign": {"agree": 1, "disagree": 0, "too_close_to_tell": 3}, "on_each_pair's_order": {"agree": 3, "disagree": 0, "too_close_to_tell": 3}}, "LAK against HSE06": {"on_each_member's_sign": {"agree": 1, "disagree": 0, "too_close_to_tell": 3}, "on_each_pair's_order": {"agree": 3, "disagree": 0, "too_close_to_tell": 3}, "mean_difference": 0.0075, "mean_absolute_difference_as_percent_of_the_mean_size": 55.6, "mean_absolute_difference_in_changes_between_members_as_percent_of_their_mean_size": 61.9}, "r²SCAN against HSE06": {"on_each_member's_sign": {"agree": 2, "disagree": 0, "too_close_to_tell": 2}, "on_each_pair's_order": {"agree": 4, "disagree": 0, "too_close_to_tell": 2}, "mean_difference": 0.0025, "mean_absolute_difference_as_percent_of_the_mean_size": 33.3, "mean_absolute_difference_in_changes_between_members_as_percent_of_their_mean_size": 42.9}, "PBEsol against HSE06": {"on_each_member's_sign": {"agree": 2, "disagree": 0}, "on_each_pair's_order": {"agree": 1, "disagree": 0}, "mean_difference": -0.005, "mean_absolute_difference_as_percent_of_the_mean_size": 14.3, "mean_absolute_difference_in_changes_between_members_as_percent_of_their_mean_size": 14.3}}}]}